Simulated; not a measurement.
{"series": "F at the O vacancy of amorphous HfO₂ in a stack of amorphous HfO₂ on amorphous Al₂O₃, by its depth at interface 1, amorphous HfO₂ under amorphous Al₂O₃", "what_changes": "its depth, and with it the local bonds and strain, which differ from site to site", "about": "These values are gathered from the members' own records, and the series may have further members that aren't given here. A pair of members is compared in the methods that have both. The methods disagree on it if two put it in opposite orders, each by more than any stated margin, and it's otherwise too close to tell if one is within that margin. Signs are counted likewise. A percentage is null where the mean size is within the margin. Agreement between methods doesn't show that they're right.", "quantities": [{"quantity": "the binding energy against the free atoms or radicals, in eV, with the Fermi level at mid-gap in amorphous HfO₂", "methods_and_checks": ["Plane-wave PAW DFT, with waves that fade out about a cutoff of 510 eV and end at 561, the one k-point (¼, ¼, ¼) and 0.01 eV of Gaussian smearing. The meta-GGA r²SCAN and the screened hybrid HSE06 each relaxed all the atoms, at a fixed lattice. The learned potential PET-MAD proposed the forms. Each defect is in its lowest held charge, and a group such as OH is whole unless a note says otherwise. A layer's band edges are calculated apart, in the same functional on a k-mesh, and lined up by the potential at its inner atoms. They are the bulk material's, and lack a thin layer's confinement, though a monolayer's are those of the lone sheet. A crystal's have r²SCAN's shift from spin–orbit coupling, which nothing else has, and a glass's lie in the tails of its bands. Against 10 measured activation energies of H₂'s reaction with dangling bonds and of the H's loss, with zero-point terms, HSE06 was 0.35 eV off on average (16% of their size). That missed our marks, but beat predicting no change between like cases. The others' mean misses were: HISS 0.36 eV (17%), r²SCAN 0.39 eV (18%). At the Si and Ge of a channel, its barriers counted from H₂ in the gas were on average 0.33 eV too low (21%), and its energies to free an H atom 0.48 eV too high (18%). Some of the measured barriers count from H₂ dissolved in the oxide, which could move that first error by 0.1 eV (6%) either way. Those are all in Si, SiGe, SiC or SiO₂, and no other material's, passivant's or step's energy was checked. r²SCAN's anharmonic X–H stretches were on average 2.6% from 12 measured ones, some of them on free surfaces. That failed our check, as it did no better between like cases than predicting no change. Against 10 measured levels of dangling bonds at Si and SiC under SiO₂, HSE06 was 0.58 eV off on average (28% of the gap). That failed our check, as it did no better between like cases than predicting no change. On Si its +1/0 levels were on average 0.31 eV too low (28%), and its 0/−1 levels 0.13 eV too high (12%). On SiC those of a C adatom over a second-layer C, which may not be the measured centre, were 2.01 eV too high (62%). Against 46 measured levels of main-group defects in bulk crystals, placed in the middle of such stacks' channels, HSE06 gave a value for 43, and was 0.13 eV off on average (7% of the gap). That missed our marks, but beat predicting no change between like cases. Against 24 measured levels of transition metals placed likewise, HSE06 was 0.18 eV off on average (13% of the gap). That passed our check. Against 9 measured levels in insulators, which are less surely assigned, HSE06 gave a value for 7, and was 0.54 eV off on average (8% of the insulator's calculated gap), mostly too low. That missed our marks, but beat predicting no change between like cases. Against 36 measured valence offsets at insulators, HSE06 was 0.73 eV off on average (36% of their size), mostly too low. That missed our marks, but beat predicting no change between like cases. HSE06's isotropic hyperfine couplings were a median of 22% from 9 measured ones. That missed our marks, but beat predicting no change between like cases. For amorphous HfO₂ on amorphous Al₂O₃, the HSE06 barrier for electrons from amorphous HfO₂ into amorphous Al₂O₃, as a mean over its interfaces, is 0.35 eV (126%) under the difference of their measured barriers on Si, and has the opposite sign, so which side's band edge is the higher is probably wrong here."], "members": [{"member": "at a depth of -0.1 Å (O221, which was bonded to two Hf and one Al)", "note": "At mid-gap HSE06 has the charge +2 when bare, and +1 with the passivant. Bare: In HSE06's charge +2 every held start rebonded, so that the defect left the site at which it was made, or spread into the glass. A level to a charge that stayed includes that rearrangement, which needn't be undone when the carrier returns. Bare: In r²SCAN charge +1 lies 1.33 eV lower, by its relaxation alone, once the defect has moved to a site nearby, which isn't counted here. With the passivant: In HSE06 these atoms have left their sites in the clean stack, by up to 1.9 Å: in charge +1, Hf2. The energies and levels of such a charge include that rearrangement.", "HSE06": 4.02, "HISS": 4.02, "r²SCAN": 4.61}, {"member": "at a depth of 0.9 Å (O66, which was bonded to two Hf and one Al)", "note": "At mid-gap HSE06 has the charge +2 when bare, and +1 with the passivant. Bare: In HSE06's charge +2 every held start rebonded, so that the defect left the site at which it was made, or spread into the glass. A level to a charge that stayed includes that rearrangement, which needn't be undone when the carrier returns. Bare: In r²SCAN charge +1 lies 0.29 eV lower, by its relaxation alone, once the defect has moved to a site nearby, which isn't counted here.", "HSE06": 4.96, "HISS": 4.97, "r²SCAN": 5.53}, {"member": "at a depth of 1.9 Å (O48, which was bonded to three Hf)", "note": "At mid-gap HSE06 has the charge +2 when bare, and +1 with the passivant. Bare: In HSE06's charge +2 every held start rebonded, so that the defect left the site at which it was made, or spread into the glass. A level to a charge that stayed includes that rearrangement, which needn't be undone when the carrier returns. With the passivant: In r²SCAN charge +1 lies 0.22 eV lower, by its relaxation alone, once the defect has moved to a site nearby, which isn't counted here.", "HSE06": 4.24, "HISS": 4.17, "r²SCAN": 4.86}, {"member": "at a depth of 5.5 Å (O90, which was bonded to three Hf)", "note": "At mid-gap HSE06 has the charge +2 when bare, and +1 with the passivant. Bare: In HSE06's charge +2 and +1 the atoms that have moved or rebonded reach nearly or right across the cell, so that form may need its own periodic images. Bare: In charge +1 the atoms ended in different forms in HSE06 and r²SCAN, so part of their difference is one of structure. With the passivant: In HSE06's charge +1 the stack has rebonded well beyond the defect, and an atom over 5 Å away has moved by over 1 Å. Its energy and levels include that rearrangement.", "HSE06": 5.17, "HISS": 5.18, "r²SCAN": 5.73}], "agreement": {"margin": 0.05, "all methods": {"on_each_member's_sign": {"agree": 4, "disagree": 0}, "on_each_pair's_order": {"agree": 6, "disagree": 0}}, "HISS against HSE06": {"on_each_member's_sign": {"agree": 4, "disagree": 0}, "on_each_pair's_order": {"agree": 6, "disagree": 0}, "mean_difference": -0.0125, "mean_absolute_difference_as_percent_of_the_mean_size": 0.5, "mean_absolute_difference_in_changes_between_members_as_percent_of_their_mean_size": 6.0}, "r²SCAN against HSE06": {"on_each_member's_sign": {"agree": 4, "disagree": 0}, "on_each_pair's_order": {"agree": 6, "disagree": 0}, "mean_difference": 0.585, "mean_absolute_difference_as_percent_of_the_mean_size": 12.7, "mean_absolute_difference_in_changes_between_members_as_percent_of_their_mean_size": 4.8}}}, {"quantity": "the energy that passivation takes up, in eV, with atoms exchanged with their elements and the Fermi level at mid-gap in amorphous HfO₂", "methods_and_checks": ["Plane-wave PAW DFT, with waves that fade out about a cutoff of 510 eV and end at 561, the one k-point (¼, ¼, ¼) and 0.01 eV of Gaussian smearing. The meta-GGA r²SCAN and the screened hybrid HSE06 each relaxed all the atoms, at a fixed lattice. The learned potential PET-MAD proposed the forms. Each defect is in its lowest held charge, and a group such as OH is whole unless a note says otherwise. A layer's band edges are calculated apart, in the same functional on a k-mesh, and lined up by the potential at its inner atoms. They are the bulk material's, and lack a thin layer's confinement, though a monolayer's are those of the lone sheet. A crystal's have r²SCAN's shift from spin–orbit coupling, which nothing else has, and a glass's lie in the tails of its bands. Against 10 measured activation energies of H₂'s reaction with dangling bonds and of the H's loss, with zero-point terms, HSE06 was 0.35 eV off on average (16% of their size). That missed our marks, but beat predicting no change between like cases. The others' mean misses were: HISS 0.36 eV (17%), r²SCAN 0.39 eV (18%). At the Si and Ge of a channel, its barriers counted from H₂ in the gas were on average 0.33 eV too low (21%), and its energies to free an H atom 0.48 eV too high (18%). Some of the measured barriers count from H₂ dissolved in the oxide, which could move that first error by 0.1 eV (6%) either way. Those are all in Si, SiGe, SiC or SiO₂, and no other material's, passivant's or step's energy was checked. r²SCAN's anharmonic X–H stretches were on average 2.6% from 12 measured ones, some of them on free surfaces. That failed our check, as it did no better between like cases than predicting no change. Against 10 measured levels of dangling bonds at Si and SiC under SiO₂, HSE06 was 0.58 eV off on average (28% of the gap). That failed our check, as it did no better between like cases than predicting no change. On Si its +1/0 levels were on average 0.31 eV too low (28%), and its 0/−1 levels 0.13 eV too high (12%). On SiC those of a C adatom over a second-layer C, which may not be the measured centre, were 2.01 eV too high (62%). Against 46 measured levels of main-group defects in bulk crystals, placed in the middle of such stacks' channels, HSE06 gave a value for 43, and was 0.13 eV off on average (7% of the gap). That missed our marks, but beat predicting no change between like cases. Against 24 measured levels of transition metals placed likewise, HSE06 was 0.18 eV off on average (13% of the gap). That passed our check. Against 9 measured levels in insulators, which are less surely assigned, HSE06 gave a value for 7, and was 0.54 eV off on average (8% of the insulator's calculated gap), mostly too low. That missed our marks, but beat predicting no change between like cases. Against 36 measured valence offsets at insulators, HSE06 was 0.73 eV off on average (36% of their size), mostly too low. That missed our marks, but beat predicting no change between like cases. HSE06's isotropic hyperfine couplings were a median of 22% from 9 measured ones. That missed our marks, but beat predicting no change between like cases. For amorphous HfO₂ on amorphous Al₂O₃, the HSE06 barrier for electrons from amorphous HfO₂ into amorphous Al₂O₃, as a mean over its interfaces, is 0.35 eV (126%) under the difference of their measured barriers on Si, and has the opposite sign, so which side's band edge is the higher is probably wrong here."], "members": [{"member": "at a depth of -0.1 Å (O221, which was bonded to two Hf and one Al)", "note": "At mid-gap HSE06 has the charge +2 when bare, and +1 with the passivant. Bare: In HSE06's charge +2 every held start rebonded, so that the defect left the site at which it was made, or spread into the glass. A level to a charge that stayed includes that rearrangement, which needn't be undone when the carrier returns. Bare: In r²SCAN charge +1 lies 1.33 eV lower, by its relaxation alone, once the defect has moved to a site nearby, which isn't counted here. With the passivant: In HSE06 these atoms have left their sites in the clean stack, by up to 1.9 Å: in charge +1, Hf2. The energies and levels of such a charge include that rearrangement.", "HSE06": -3.24, "HISS": -3.37, "r²SCAN": -3.76}, {"member": "at a depth of 0.9 Å (O66, which was bonded to two Hf and one Al)", "note": "At mid-gap HSE06 has the charge +2 when bare, and +1 with the passivant. Bare: In HSE06's charge +2 every held start rebonded, so that the defect left the site at which it was made, or spread into the glass. A level to a charge that stayed includes that rearrangement, which needn't be undone when the carrier returns. Bare: In r²SCAN charge +1 lies 0.29 eV lower, by its relaxation alone, once the defect has moved to a site nearby, which isn't counted here.", "HSE06": -4.18, "HISS": -4.33, "r²SCAN": -4.67}, {"member": "at a depth of 1.9 Å (O48, which was bonded to three Hf)", "note": "At mid-gap HSE06 has the charge +2 when bare, and +1 with the passivant. Bare: In HSE06's charge +2 every held start rebonded, so that the defect left the site at which it was made, or spread into the glass. A level to a charge that stayed includes that rearrangement, which needn't be undone when the carrier returns. With the passivant: In r²SCAN charge +1 lies 0.22 eV lower, by its relaxation alone, once the defect has moved to a site nearby, which isn't counted here.", "HSE06": -3.46, "HISS": -3.52, "r²SCAN": -4.01}, {"member": "at a depth of 5.5 Å (O90, which was bonded to three Hf)", "note": "At mid-gap HSE06 has the charge +2 when bare, and +1 with the passivant. Bare: In HSE06's charge +2 and +1 the atoms that have moved or rebonded reach nearly or right across the cell, so that form may need its own periodic images. Bare: In charge +1 the atoms ended in different forms in HSE06 and r²SCAN, so part of their difference is one of structure. With the passivant: In HSE06's charge +1 the stack has rebonded well beyond the defect, and an atom over 5 Å away has moved by over 1 Å. Its energy and levels include that rearrangement.", "HSE06": -4.39, "HISS": -4.53, "r²SCAN": -4.88}], "agreement": {"margin": 0.05, "all methods": {"on_each_member's_sign": {"agree": 4, "disagree": 0}, "on_each_pair's_order": {"agree": 6, "disagree": 0}}, "HISS against HSE06": {"on_each_member's_sign": {"agree": 4, "disagree": 0}, "on_each_pair's_order": {"agree": 6, "disagree": 0}, "mean_difference": -0.12, "mean_absolute_difference_as_percent_of_the_mean_size": 3.1, "mean_absolute_difference_in_changes_between_members_as_percent_of_their_mean_size": 6.7}, "r²SCAN against HSE06": {"on_each_member's_sign": {"agree": 4, "disagree": 0}, "on_each_pair's_order": {"agree": 6, "disagree": 0}, "mean_difference": -0.512, "mean_absolute_difference_as_percent_of_the_mean_size": 13.4, "mean_absolute_difference_in_changes_between_members_as_percent_of_their_mean_size": 5.0}}}]}